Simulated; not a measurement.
{"material": "amorphous In₆₈Ge₁₉Zn₁₃ oxide", "family": "amorphous oxide semiconductors", "design": {"base": "In", "second": "Zn", "second_percent": 13, "third": "Ge", "third_percent": 19, "fourth": null, "fourth_percent": 0}, "nominal_atomic_percent": {"Ge": 7.51, "In": 26.88, "O": 60.47, "Zn": 5.14}, "method": "One cell of this glass, which learned potentials quenched from the melt and DFT then relaxed. One cell's values scatter about the glass's. Springs kept the hot anions from pairing. So fast a quench leaves more disorder than a real glass has, and the composition may really crystallise or unmix. VASP then calculated the cells in r²SCAN+rVV10 at one k-point, without spin. A cell counts as relaxed if no force is over 0.15 eV/Å. A learned potential proposes how the ions follow a strain or a field, and directions in which it slides are pinned. That can leave one cell's modulus a fifth too high. The moduli are Voigt's averages, an upper bound. Neighbours are counted within 1.32 times the cation's usual distance to its three nearest anions, and their means are over the cations. The mean bond length averages each kind of bond's median. The formation energy is from the elements' crystals and molecules, whose runs had their own cutoff and k-meshes, with no correction. The electrons' responses are plain r²SCAN's. ε∞ is from our DFT code, by perturbation theory on a 3×3×3 mesh, with the cells as VASP had relaxed them. The ions' part of κ is VASP's, with Born charges from a finite field at one k-point. The spectrum is VASP's, of independent electrons on a 3×3×3 mesh, with the empty bands raised by HSE06's shift. Tauc's line is fitted where α is 30,000 to 200,000 per cm, and no gap is given where it ends well below the cells' lowest transitions. The index is at 633 nm, from our DFT code's ε∞, with that spectrum's dispersion.", "check_against_measurements": {"summary": "Against measurements on dense films and bulk glasses of oxides and oxynitrides, this method's mean error, and its root-mean-square error in a change, were: density 1% low and 5% (45 cases); Young's modulus 18% low and 21% (29 cases); index 1% high and 3% (34 cases); dielectric constant κ 3% low and 37% (76 cases); Tauc gap 13% low and 23% (31 cases, and 1 with no value). Over amorphous materials of all sorts, they were 1% high and 2% for 50 bond lengths, and 1% high and 13% for 53 coordination numbers. No formation energy or thermal conductivity was compared. Those cases had ε∞ from VASP's finite field at one k-point, so the index and κ with our DFT code's ε∞ haven't been compared with measurements.", "properties": {"density": {"bar": "met", "least_change_taken_as_resolved": "12%"}, "Young's modulus": {"bar": "missed, with an error in a change of 21% (23% among films), against a bar of 11% and 64% for predicting no change", "least_change_taken_as_resolved": "26%"}, "refractive index": {"bar": "missed, with an error in a change of 4.1% among films, against a bar of 3.5% and 19% for predicting no change", "least_change_taken_as_resolved": "7%"}, "dielectric constant κ": {"bar": "missed, with an error in a change of 37% (45% among films), against a bar of 15% and 90% for predicting no change", "least_change_taken_as_resolved": "57%"}, "mean bond length": {"bar": "missed, with an error in a change of 2.7% among films, against a bar of 2% and 22% for predicting no change", "least_change_taken_as_resolved": "4%"}, "mean coordination number": {"bar": "missed, with an error in a change of 13% (15% among films), against a bar of 10% and 69% for predicting no change", "least_change_taken_as_resolved": "17%"}}}, "atoms_in_the_cell": {"Ge": 7, "In": 26, "O": 58, "Zn": 5}, "density_g_per_cm3": 6.427, "youngs_modulus_gpa": 101.473, "mean_coordination": 5.263, "mean_bond_length_angstrom": 2.083, "formation_energy_ev_per_atom": -1.762, "static_dielectric_constant": 15.533, "refractive_index": 2.142, "bulk_modulus_gpa": 98.602, "shear_modulus_gpa": 38.191, "electronic_dielectric_constant": 4.319, "hse06_gap_between_levels_at_gamma_ev": 2.317, "failures": [], "structure_from_the_learned_potential": {"cubic_cell_side_angstrom": 10.727, "positions_angstrom": {"Ge": [[7.125, 6.918, 7.038], [8.356, 9.667, 5.431], [5.597, 10.675, 7.188], [1.87, 1.757, 4.613], [2.541, 7.247, 1.341], [2.778, 4.412, 10.552], [5.752, 6.432, 2.21]], "In": [[8.049, 9.648, 8.968], [10.155, 9.339, 0.849], [8.725, 1.982, 6.56], [5.451, 0.904, 4.121], [3.865, 5.919, 7.516], [1.291, 3.724, 7.474], [4.926, 8.656, 9.544], [1.226, 1.655, 1.206], [7.391, 3.633, 3.144], [3.619, 4.012, 2.978], [8.641, 4.447, 8.466], [0.847, 9.339, 4.08], [5.51, 3.446, 6.497], [5.043, 8.155, 4.857], [8.8, 6.75, 3.555], [10.396, 7.383, 6.503], [7.976, 7.094, 10.614], [2.624, 9.083, 7.209], [8.682, 1.743, 10.687], [9.351, 1.107, 3.466], [0.532, 7.055, 9.447], [10.707, 4.142, 4.065], [7.095, 9.627, 1.862], [5.832, 3.974, 10.652], [0.246, 0.239, 8.407], [3.425, 1.722, 8.646]], "O": [[4.698, 9.22, 6.751], [6.783, 7.669, 8.589], [6.522, 8.627, 0.13], [8.696, 6.164, 7.234], [6.116, 10.412, 8.822], [8.401, 10.485, 0.373], [4.681, 1.403, 6.918], [0.707, 2.109, 3.233], [1.995, 3.373, 9.419], [7.822, 3.609, 10.255], [0.586, 0.136, 10.485], [1.881, 4.955, 3.53], [5.754, 8.082, 2.797], [8.794, 8.969, 7.049], [0.72, 8.92, 8.061], [3.397, 7.574, 8.576], [9.548, 0.358, 5.499], [7.271, 3.127, 7.474], [8.989, 0.822, 8.58], [10.672, 10.408, 2.545], [2.909, 0.419, 1.297], [9.262, 4.858, 2.551], [6.952, 0.15, 6.089], [3.354, 10.257, 8.982], [3.735, 8.442, 0.737], [5.556, 0.33, 2.068], [8.958, 2.938, 4.594], [5.446, 3.454, 1.975], [3.481, 2.143, 3.993], [4.87, 2.215, 10.015], [10.442, 2.766, 0.389], [8.134, 2.009, 2.046], [7.038, 7.865, 5.515], [5.943, 5.591, 7.06], [1.201, 8.204, 0.382], [7.681, 10.296, 3.789], [1.199, 3.106, 5.504], [2.792, 3.264, 1.174], [4.015, 6.032, 2.104], [9.482, 8.336, 9.802], [9.588, 8.524, 4.627], [6.784, 5.697, 3.477], [10.256, 6.013, 4.867], [6.101, 2.781, 4.631], [1.532, 8.081, 5.621], [9.554, 5.708, 10.034], [1.659, 1.459, 7.64], [4.239, 5.09, 9.865], [2.063, 7.886, 2.923], [10.031, 3.25, 7.629], [3.89, 6.563, 5.437], [1.015, 5.945, 7.733], [1.754, 0.127, 5.163], [6.534, 5.862, 0.739], [3.575, 3.913, 7.166], [1.85, 5.844, 0.363], [4.253, 9.929, 4.173], [8.689, 7.935, 1.81]], "Zn": [[4.523, 1.597, 1.055], [2.329, 9.87, 10.584], [3.981, 9.744, 2.275], [2.187, 6.562, 4.49], [9.719, 4.46, 0.765]]}}, "structure_relaxed_by_dft": {"cubic_cell_side_angstrom": 10.705, "positions_angstrom": {"Ge": [[7.112, 6.909, 7.015], [8.347, 9.649, 5.418], [5.586, 10.655, 7.172], [1.874, 1.745, 4.62], [2.548, 7.229, 1.338], [2.772, 4.398, 10.534], [5.734, 6.42, 2.199]], "In": [[8.024, 9.625, 8.957], [10.134, 9.321, 0.849], [8.702, 1.98, 6.544], [5.443, 0.9, 4.118], [3.841, 5.907, 7.51], [1.289, 3.712, 7.463], [4.912, 8.641, 9.527], [1.218, 1.653, 1.202], [7.375, 3.625, 3.141], [3.613, 4.003, 2.99], [8.629, 4.446, 8.448], [0.854, 9.311, 4.061], [5.504, 3.449, 6.486], [5.024, 8.127, 4.842], [8.76, 6.743, 3.564], [10.387, 7.364, 6.494], [7.972, 7.073, 10.594], [2.615, 9.082, 7.184], [8.674, 1.738, 10.652], [9.34, 1.108, 3.455], [0.547, 7.04, 9.433], [10.689, 4.139, 4.046], [7.079, 9.614, 1.855], [5.828, 3.963, 10.624], [0.232, 0.234, 8.371], [3.418, 1.723, 8.624]], "O": [[4.702, 9.184, 6.741], [6.756, 7.649, 8.573], [6.512, 8.601, 0.132], [8.684, 6.149, 7.213], [6.097, 10.397, 8.813], [8.383, 10.465, 0.374], [4.67, 1.407, 6.89], [0.712, 2.108, 3.232], [1.985, 3.348, 9.409], [7.827, 3.619, 10.25], [0.568, 0.147, 10.451], [1.869, 4.96, 3.493], [5.748, 8.071, 2.792], [8.757, 8.936, 7.04], [0.713, 8.886, 8.041], [3.372, 7.568, 8.56], [9.549, 0.354, 5.496], [7.253, 3.12, 7.478], [8.953, 0.822, 8.556], [10.667, 10.397, 2.534], [2.89, 0.415, 1.298], [9.226, 4.857, 2.557], [6.947, 0.154, 6.075], [3.345, 10.245, 8.953], [3.74, 8.429, 0.72], [5.541, 0.331, 2.068], [8.943, 2.938, 4.59], [5.437, 3.456, 1.973], [3.487, 2.127, 3.99], [4.862, 2.216, 9.999], [10.422, 2.769, 0.389], [8.121, 2.011, 2.031], [7.031, 7.842, 5.476], [5.924, 5.579, 7.038], [1.2, 8.191, 0.397], [7.67, 10.28, 3.779], [1.213, 3.119, 5.49], [2.793, 3.251, 1.184], [3.993, 6.02, 2.069], [9.469, 8.321, 9.776], [9.579, 8.507, 4.611], [6.746, 5.681, 3.482], [10.229, 5.996, 4.865], [6.094, 2.779, 4.625], [1.538, 8.062, 5.612], [9.55, 5.701, 10.003], [1.655, 1.445, 7.607], [4.232, 5.082, 9.83], [2.096, 7.885, 2.928], [10.013, 3.229, 7.625], [3.882, 6.528, 5.427], [1.022, 5.923, 7.72], [1.755, 0.109, 5.168], [6.525, 5.846, 0.731], [3.564, 3.896, 7.16], [1.842, 5.835, 0.352], [4.247, 9.912, 4.176], [8.679, 7.916, 1.812]], "Zn": [[4.502, 1.603, 1.069], [2.317, 9.854, 10.557], [3.963, 9.717, 2.273], [2.173, 6.538, 4.496], [9.644, 4.446, 0.764]]}}, "run_times": ["r²SCAN response to a field in our DFT code, 4 runs (96 to 99 atoms): 27 to 32 s each on one H100."]}